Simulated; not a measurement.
{"material": "monolayer WSe₂ on PtTe₂", "family": "contacts to monolayer semiconductors", "design": {"channel": "WSe2", "contact": "PtTe2", "face": null}, "system": "monolayer WSe₂ on PtTe₂", "channel": "WSe₂", "contact": "PtTe₂", "contact_structure": "1T", "contact_face": "(0001)", "method": "One unstrained sheet on a slab of the contact, relaxed in r²SCAN+rVV10 by our DFT code, with 0.1 eV of Gaussian smearing, from a structure that the learned potential PET-MAD had chosen and relaxed. The free sheet's HSE06 band edges, with spin–orbit shifts from r²SCAN in VASP, are placed by the electrostatic potential at the sheet's innermost atoms. The values are the cells' weighted mean.", "check_against_measurements": {"summary": "Against published spectra of 18 monolayers on clean conductors (such as those of Bruix et al.), hole barriers were 0.20 eV off (root mean square, and 0.64 at worst), and the change from one channel to another 0.13 eV off, while three monolayer transistors' electron barriers (Xing et al. and Liu et al.) were 0.16 to 0.63 eV under the calculated ones. The change from one contact to another is much less sure: in those spectra it was 0.23 eV off, no better than predicting no change (0.20), and in devices, mostly of thicker flakes that were calculated as one sheet, it was 0.34 eV off against 0.42, a gain that rests on one laboratory's series, with only 5 of 14 large calculated changes measured at half their size or more. One more measured contact gave no result, as its relaxation didn't settle. A later comparison, with one spectrum each of MoSSe, WSSe, PtTe₂, phosphorene, arsenene and PbI₂ (such as that of Sakano et al.), was worse: their hole barriers were 0.38 eV off (0.73 for phosphorene), and a change of channel 0.41 eV, against 0.73 for predicting none. Beyond those, only the dichalcogenides of Mo and W, PtSe₂, InSe and GaSe were compared. The other properties, the metallic compounds and most of the other contacts weren't.", "properties": {"electron barrier": {"bar": "missed, with an error of 0.23 eV in a change of contact in spectra, against 0.20 for predicting no change, though it met the bar in devices and, over all the spectra, for a change of channel", "least_change_taken_as_resolved": "0.45 eV"}, "hole barrier": {"bar": "missed, with an error of 0.23 eV in a change of contact in spectra, against 0.20 for predicting no change, though it met the bar in devices and, over all the spectra, for a change of channel", "least_change_taken_as_resolved": "0.45 eV"}}, "failed": {"a barrier's change between two contacts, against spectra": "an error in a change of 0.23 eV, against a bar of 0.40 and 0.20 for predicting no change, though it beat that against devices"}}, "limits": "This is an ideal, clean and static contact to an undoped sheet, unlike a metal that is evaporated straight onto one. The free sheet's edges are moved rigidly, which leaves out the contact's screening of the gap and the mixing of their states. Barriers read from transistors can be far lower. Only Fe, Co and Ni have spin, and no charge density wave is looked for. The sheet can shift one thin slab's work function by up to about 0.3 eV.", "definitions": "The electron barrier is the sheet's conduction edge less the Fermi level, and the hole barrier the Fermi level less its valence edge. The spacing is between the two facing planes of atoms. The work of separation parts the two without letting either relax.", "free_sheet": {"lattice_A": [3.299, 3.299], "ionisation_energy_eV": 5.229, "electron_affinity_eV": 3.48}, "values": {"electron_barrier_eV": 0.878, "hole_barrier_eV": 0.871, "work_function_of_slab_underside_eV": 4.413, "vacuum_level_change_on_adding_sheet_eV": -0.044, "rigid_work_of_separation_J_per_m2": 0.282, "spacing_between_outer_planes_A": 3.552}, "cells": [{"contact_thickness": "2 layers", "contact_strains": [0.0339, -0.0334], "area_A2": 197.9, "weight": 1, "values": {"electron_barrier_eV": 0.878, "hole_barrier_eV": 0.871, "work_function_of_slab_underside_eV": 4.413, "vacuum_level_change_on_adding_sheet_eV": -0.044, "rigid_work_of_separation_J_per_m2": 0.282, "spacing_between_outer_planes_A": 3.552}, "largest_force_eV_per_A": 0.002, "structure_from_learned_potential": {"cell_A": [[-11.546, 8.57, 0.0], [-11.546, -8.57, 0.0], [0.0, 0.0, 29.261]], "symbols": ["W", "Se", "Se", "W", "Se", "Se", "W", "Se", "Se", "W", "Se", "Se", "W", "Se", "Se", "W", "Se", "Se", "W", "Se", "Se", "W", "Se", "Se", "W", "Se", "Se", "W", "Se", "Se", "W", "Se", "Se", "W", "Se", "Se", "W", "Se", "Se", "W", "Se", "Se", "W", "Se", "Se", "W", "Se", "Se", "W", "Se", "Se", "W", "Se", "Se", "W", "Se", "Se", "W", "Se", "Se", "W", "Se", "Se", "Te", "Te", "Te", "Te", "Te", "Te", "Te", "Te", "Te", "Te", "Te", "Te", "Te", "Te", "Pt", "Pt", "Pt", "Pt", "Pt", "Pt", "Pt", "Pt", "Pt", "Pt", "Pt", "Pt", "Pt", "Pt", "Te", "Te", "Te", "Te", "Te", "Te", "Te", "Te", "Te", "Te", "Te", "Te", "Te", "Te", "Te", "Te", "Te", "Te", "Te", "Te", "Te", "Te", "Te", "Te", "Te", "Te", "Te", "Te", "Pt", "Pt", "Pt", "Pt", "Pt", "Pt", "Pt", "Pt", "Pt", "Pt", "Pt", "Pt", "Pt", "Pt", "Te", "Te", "Te", "Te", "Te", "Te", "Te", "Te", "Te", "Te", "Te", "Te", "Te", "Te"], "positions_A": [[-26.477, -3.911, 20.551], [-26.458, -2.01, 22.221], [-26.502, -2.001, 18.89], [-28.13, -1.057, 20.584], [-28.12, 0.858, 22.235], [-28.146, 0.835, 18.908], [-21.536, -6.78, 20.557], [-21.536, -4.859, 22.198], [-21.532, -4.896, 18.865], [-23.182, -3.918, 20.52], [-23.172, -2.01, 22.179], [-23.189, -2.015, 18.845], [-24.83, -1.056, 20.527], [-24.82, 0.846, 22.192], [-24.84, 0.85, 18.86], [-26.481, 1.799, 20.542], [-26.482, 3.708, 22.195], [-26.484, 3.694, 18.863], [-18.238, -6.776, 20.573], [-18.236, -4.852, 22.207], [-18.238, -4.897, 18.875], [-19.886, -3.922, 20.524], [-19.884, -2.009, 22.175], [-19.877, -2.025, 18.844], [-21.531, -1.061, 20.504], [-21.532, 0.834, 22.181], [-21.517, 0.854, 18.848], [-23.177, 1.796, 20.519], [-23.19, 3.689, 22.199], [-23.162, 3.709, 18.867], [-16.588, -3.919, 20.525], [-16.586, -2.01, 22.181], [-16.58, -2.018, 18.849], [-18.232, -1.062, 20.511], [-18.23, 0.833, 22.191], [-18.22, 0.859, 18.861], [-19.876, 1.796, 20.533], [-19.884, 3.682, 22.227], [-19.86, 3.719, 18.898], [-21.527, 4.648, 20.56], [-21.547, 6.547, 22.238], [-21.507, 6.555, 18.911], [-13.284, -3.92, 20.526], [-13.297, -2.019, 22.196], [-13.27, -2.015, 18.862], [-14.933, -1.061, 20.518], [-14.931, 0.836, 22.193], [-14.93, 0.853, 18.859], [-16.578, 1.799, 20.537], [-16.568, 3.69, 22.225], [-16.588, 3.723, 18.897], [-18.228, 4.656, 20.584], [-18.226, 6.555, 22.261], [-18.234, 6.563, 18.934], [-11.636, -1.067, 20.551], [-11.646, 0.842, 22.212], [-11.624, 0.83, 18.88], [-13.284, 1.796, 20.532], [-13.274, 3.7, 22.198], [-13.295, 3.703, 18.864], [-8.336, -1.065, 20.598], [-8.344, 0.854, 22.246], [-8.332, 0.82, 18.92], [-0.082, 0.241, 15.351], [-4.184, 0.855, 15.335], [-6.681, -2.211, 15.318], [-9.17, -5.273, 15.333], [-5.837, 4.538, 15.34], [-8.327, 1.485, 15.33], [-10.816, -1.58, 15.329], [-13.273, -4.647, 15.341], [-9.979, 5.15, 15.351], [-12.458, 2.085, 15.345], [-14.924, -0.982, 15.338], [-14.092, 5.744, 15.343], [-16.579, 2.675, 15.334], [-19.055, -0.374, 15.346], [-13.531, -6.944, 13.955], [-6.109, 2.242, 13.958], [-8.593, -0.817, 13.949], [-11.068, -3.881, 13.95], [-19.311, -2.662, 13.962], [-10.243, 2.857, 13.959], [-12.718, -0.205, 13.948], [-15.183, -3.27, 13.947], [-11.889, 6.522, 13.96], [-14.367, 3.458, 13.956], [-16.843, 0.393, 13.953], [-4.462, -1.438, 13.956], [-6.948, -4.504, 13.952], [-20.966, 1.006, 13.957], [-2.252, -0.664, 12.589], [-6.376, -0.049, 12.59], [-8.856, -3.111, 12.586], [-11.324, -6.174, 12.585], [-8.029, 3.621, 12.592], [-10.508, 0.57, 12.585], [-12.976, -2.495, 12.577], [-15.445, -5.563, 12.584], [-12.159, 4.235, 12.589], [-14.637, 1.172, 12.582], [-17.105, -1.896, 12.583], [-16.281, 4.842, 12.589], [-18.757, 1.774, 12.586], [-9.679, 7.287, 12.59], [0.0, 0.0, 9.765], [-4.124, 0.612, 9.765], [-6.598, -2.449, 9.765], [-9.072, -5.51, 9.765], [-5.773, 4.285, 9.765], [-8.247, 1.224, 9.765], [-10.721, -1.836, 9.765], [-13.195, -4.897, 9.765], [-9.896, 4.897, 9.765], [-12.37, 1.836, 9.765], [-14.844, -1.224, 9.765], [-14.02, 5.51, 9.765], [-16.494, 2.449, 9.765], [-18.968, -0.612, 9.765], [-13.47, -7.142, 8.391], [-6.048, 2.041, 8.391], [-8.522, -1.02, 8.391], [-10.996, -4.081, 8.391], [-19.243, -2.857, 8.391], [-10.171, 2.653, 8.391], [-12.645, -0.408, 8.391], [-15.119, -3.469, 8.391], [-11.821, 6.326, 8.391], [-14.295, 3.265, 8.391], [-16.769, 0.204, 8.391], [-4.398, -1.632, 8.391], [-6.872, -4.693, 8.391], [-20.892, 0.816, 8.391], [-2.199, -0.816, 7.0], [-6.323, -0.204, 7.0], [-8.797, -3.265, 7.0], [-11.271, -6.326, 7.0], [-7.972, 3.469, 7.0], [-10.446, 0.408, 7.0], [-12.92, -2.653, 7.0], [-15.394, -5.714, 7.0], [-12.096, 4.081, 7.0], [-14.57, 1.02, 7.0], [-17.044, -2.041, 7.0], [-16.219, 4.693, 7.0], [-18.693, 1.632, 7.0], [-9.621, 7.142, 7.0]]}, "structure_after_dft": {"cell_A": [[-11.546, 8.57, 0.0], [-11.546, -8.57, 0.0], [0.0, 0.0, 29.261]], "symbols": ["W", "Se", "Se", "W", "Se", "Se", "W", "Se", "Se", "W", "Se", "Se", "W", "Se", "Se", "W", "Se", "Se", "W", "Se", "Se", "W", "Se", "Se", "W", "Se", "Se", "W", "Se", "Se", "W", "Se", "Se", "W", "Se", "Se", "W", "Se", "Se", "W", "Se", "Se", "W", "Se", "Se", "W", "Se", "Se", "W", "Se", "Se", "W", "Se", "Se", "W", "Se", "Se", "W", "Se", "Se", "W", "Se", "Se", "Te", "Te", "Te", "Te", "Te", "Te", "Te", "Te", "Te", "Te", "Te", "Te", "Te", "Te", "Pt", "Pt", "Pt", "Pt", "Pt", "Pt", "Pt", "Pt", "Pt", "Pt", "Pt", "Pt", "Pt", "Pt", "Te", "Te", "Te", "Te", "Te", "Te", "Te", "Te", "Te", "Te", "Te", "Te", "Te", "Te", "Te", "Te", "Te", "Te", "Te", "Te", "Te", "Te", "Te", "Te", "Te", "Te", "Te", "Te", "Pt", "Pt", "Pt", "Pt", "Pt", "Pt", "Pt", "Pt", "Pt", "Pt", "Pt", "Pt", "Pt", "Pt", "Te", "Te", "Te", "Te", "Te", "Te", "Te", "Te", "Te", "Te", "Te", "Te", "Te", "Te"], "positions_A": [[-26.472, -3.909, 20.484], [-26.448, -2.009, 22.157], [-26.507, -1.997, 18.827], [-28.127, -1.054, 20.53], [-28.113, 0.866, 22.174], [-28.155, 0.832, 18.847], [-21.532, -6.78, 20.494], [-21.534, -4.854, 22.131], [-21.529, -4.897, 18.799], [-23.178, -3.916, 20.449], [-23.167, -2.007, 22.107], [-23.19, -2.013, 18.771], [-24.827, -1.055, 20.457], [-24.818, 0.85, 22.118], [-24.843, 0.849, 18.784], [-26.482, 1.8, 20.469], [-26.479, 3.714, 22.115], [-26.488, 3.691, 18.781], [-18.237, -6.774, 20.515], [-18.232, -4.841, 22.138], [-18.245, -4.902, 18.81], [-19.885, -3.918, 20.457], [-19.88, -2.0, 22.101], [-19.88, -2.024, 18.768], [-21.528, -1.058, 20.43], [-21.531, 0.836, 22.106], [-21.515, 0.858, 18.773], [-23.176, 1.797, 20.442], [-23.195, 3.689, 22.122], [-23.155, 3.71, 18.788], [-16.587, -3.916, 20.447], [-16.582, -2.004, 22.097], [-16.583, -2.017, 18.764], [-18.229, -1.056, 20.432], [-18.224, 0.834, 22.114], [-18.221, 0.867, 18.784], [-19.873, 1.8, 20.462], [-19.885, 3.68, 22.162], [-19.854, 3.728, 18.835], [-21.524, 4.649, 20.492], [-21.554, 6.544, 22.174], [-21.496, 6.557, 18.846], [-13.283, -3.92, 20.442], [-13.3, -2.02, 22.111], [-13.264, -2.013, 18.776], [-14.93, -1.06, 20.431], [-14.927, 0.834, 22.111], [-14.928, 0.86, 18.776], [-16.574, 1.804, 20.461], [-16.559, 3.687, 22.158], [-16.588, 3.735, 18.83], [-18.223, 4.658, 20.526], [-18.222, 6.555, 22.207], [-18.233, 6.569, 18.885], [-11.631, -1.068, 20.476], [-11.649, 0.84, 22.14], [-11.614, 0.832, 18.807], [-13.278, 1.796, 20.454], [-13.268, 3.698, 22.126], [-13.293, 3.709, 18.792], [-8.334, -1.064, 20.546], [-8.346, 0.859, 22.189], [-8.33, 0.816, 18.865], [-0.066, 0.211, 15.26], [-4.168, 0.827, 15.25], [-6.663, -2.24, 15.239], [-9.154, -5.303, 15.248], [-5.825, 4.507, 15.256], [-8.314, 1.456, 15.246], [-10.805, -1.611, 15.249], [-13.258, -4.679, 15.256], [-9.966, 5.121, 15.26], [-12.447, 2.058, 15.258], [-14.911, -1.011, 15.259], [-14.078, 5.716, 15.256], [-16.563, 2.646, 15.253], [-19.039, -0.405, 15.258], [-13.522, -6.968, 13.865], [-6.1, 2.218, 13.872], [-8.584, -0.842, 13.87], [-11.058, -3.905, 13.865], [-19.301, -2.686, 13.872], [-10.234, 2.832, 13.87], [-12.71, -0.23, 13.866], [-15.174, -3.294, 13.867], [-11.879, 6.498, 13.867], [-14.356, 3.434, 13.867], [-16.83, 0.369, 13.869], [-4.452, -1.462, 13.868], [-6.935, -4.527, 13.868], [-20.954, 0.984, 13.867], [-2.245, -0.682, 12.524], [-6.371, -0.067, 12.531], [-8.849, -3.127, 12.528], [-11.318, -6.19, 12.522], [-8.022, 3.603, 12.529], [-10.502, 0.549, 12.527], [-12.972, -2.513, 12.521], [-15.438, -5.578, 12.524], [-12.151, 4.216, 12.525], [-14.627, 1.152, 12.522], [-17.094, -1.912, 12.524], [-16.272, 4.824, 12.527], [-18.746, 1.759, 12.526], [-9.671, 7.271, 12.525], [0.0, 0.0, 9.934], [-4.124, 0.612, 9.934], [-6.598, -2.449, 9.934], [-9.072, -5.51, 9.934], [-5.773, 4.285, 9.934], [-8.247, 1.224, 9.934], [-10.721, -1.836, 9.934], [-13.195, -4.897, 9.934], [-9.896, 4.897, 9.934], [-12.37, 1.836, 9.934], [-14.844, -1.224, 9.934], [-14.02, 5.51, 9.934], [-16.494, 2.449, 9.934], [-18.968, -0.612, 9.934], [-13.47, -7.142, 8.588], [-6.048, 2.041, 8.588], [-8.522, -1.02, 8.588], [-10.996, -4.081, 8.588], [-19.243, -2.857, 8.588], [-10.171, 2.653, 8.588], [-12.645, -0.408, 8.588], [-15.119, -3.469, 8.588], [-11.821, 6.326, 8.588], [-14.295, 3.265, 8.588], [-16.769, 0.204, 8.588], [-4.398, -1.632, 8.588], [-6.872, -4.693, 8.588], [-20.892, 0.816, 8.588], [-2.199, -0.816, 7.198], [-6.323, -0.204, 7.198], [-8.797, -3.265, 7.198], [-11.271, -6.326, 7.198], [-7.972, 3.469, 7.198], [-10.446, 0.408, 7.198], [-12.92, -2.653, 7.198], [-15.394, -5.714, 7.198], [-12.096, 4.081, 7.198], [-14.57, 1.02, 7.198], [-17.044, -2.041, 7.198], [-16.219, 4.693, 7.198], [-18.693, 1.632, 7.198], [-9.621, 7.142, 7.198]]}}], "run_times": ["starting structure from the learned potential PET-MAD (147 atoms): 64 s on 16 vCPUs (AMD EPYC).", "r²SCAN+rVV10 relaxation in our DFT code (147 atoms): 2,288 s on 60 vCPUs (AMD EPYC).", "r²SCAN+rVV10 single point in our DFT code (147 atoms): 345 s on 60 vCPUs (AMD EPYC).", "r²SCAN+rVV10 single points on the whole and its two parts in our DFT code (147 atoms): 321 s on 60 vCPUs (AMD EPYC)."]}